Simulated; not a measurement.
{"formula": "ZrV3S6", "space_group": "P6_322", "property": "electric field gradients and quadrupole couplings", "method": {"name": "r²SCAN", "program": "dft", "known_error": "In our tests on 74 crystals, none a known magnet or with a U, 83 quadrupole couplings lay typically 10% from the measured ones, but small ones can be far off, and in four salts with nearly degenerate d orbitals Fe's Mössbauer splittings were mostly 1.6 to 3 times too large."}, "notes": ["The gradients are for atoms at rest. Vzz is the tensor's principal value of largest size. A coupling is the size of eQVzz/h, for the isotope's tabulated quadrupole moment Q (Stone, IAEA, INDC(NDS)-0833, 2021). A site's number counts its element's sites in the structure's order.", "The gradients are those of the magnetic state, whose order, uneven filling of the orbitals or slight distortion can give a site a gradient or an asymmetry that the structure's symmetry forbids. Where it makes a site's atoms differ, the largest is given. An NQR line leaves out the hyperfine field of that order, which would split it.", "The remaining notes are on the crystal's structure and ground state.", "Without a U, r²SCAN can turn an insulating sulfide or selenide with moments into a metal, as r²SCAN did GaV₄S₈ in our tests, though most such metals had no gap in HSE06 either.", "r²SCAN can give a metal moments that are too large, or that the real one lacks, and can choose the wrong order."], "caution": "Some of these results are doubtful; see the notes after them.", "structure": {"cell": {"a": 5.767, "c": 12.587}, "sites": [["Zr", "2c", "1/3", "2/3", 0.25], ["V", "2a", 0, 0, 0], ["V", "4f", "1/3", "2/3", 0.5008], ["S", "12i", -0.0001, 0.3338, 0.1166]], "relaxed_in": "r²SCAN", "starting_structure": "a guess, made by putting other elements into a known structure and scaling its cell"}, "values": {"sites": {"Zr": {"Vzz_1e21_V_per_m2": -8.48, "asymmetry": 0.0, "isotope": "91Zr", "quadrupole_coupling_size_MHz": 36.1, "highest_NQR_line_MHz": 10.8}, "V1": {"Vzz_1e21_V_per_m2": -0.03}, "V2": {"Vzz_1e21_V_per_m2": -2.85, "asymmetry": 0.0, "Vzz_axis": "along c", "isotope": "51V", "quadrupole_coupling_size_MHz": 3.58, "highest_NQR_line_MHz": 0.767}, "S": {"Vzz_1e21_V_per_m2": 1.63, "asymmetry": 0.8, "isotope": "33S", "quadrupole_coupling_size_MHz": 2.74, "highest_NQR_line_MHz": 1.51}}}, "ground_state": {"method": "r²SCAN", "program": "dft", "energy_above_hull_meV_per_atom": 166, "magnetic_order": "ferrimagnetic"}, "notes_on_the_results": {"notes": ["By Löwdin's projections, V1's d orbitals hold 3.86 electrons, and dxy + dx²−y² − (dxz + dyz)/2 − dz² is +0.17, with z along the axis of Vzz; V2's d orbitals hold 3.84 electrons, and dxy + dx²−y² − (dxz + dyz)/2 − dz² is −0.02, with z along the axis of Vzz. These counts move charge from anions to cations, so they compare only between sites with like neighbours, and to about 0.03 electron. A positive imbalance makes Vzz more positive, but uneven p orbitals, which aren't counted, often outweigh it.", "At Zr and S, a coarser mesh of k-points may change the gradient by up to a quarter, or by 0.04 × 10²¹ V/m² where it is small.", "At V1 the asymmetry comes out as 0.00, with Vzz along c, and 51V's coupling and highest NQR line as 0.033 and 0.007 MHz. Only Vzz is given as a value, and it shows only that the gradient is near zero, since in a metal so small a one may be mostly the k-mesh's noise."]}, "run_times": {"this_property": ["r²SCAN single point with electric field gradients, 2 runs (20 atoms, spin-polarised): 51 s (324 k-points) and 85 s (605 k-points) on 16 vCPUs (AMD EPYC).", "r²SCAN single point (20 atoms, 400 k-points, spin-polarised): 92 s on 16 vCPUs (AMD EPYC).", "Together these used 61 vCPU-minutes."]}}